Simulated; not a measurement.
{"formula": "BiAlSe2", "space_group": "C2/c", "property": "band gap", "method": {"name": "HSE06, without phonons or spin–orbit coupling, but for the values that name the coupling", "program": "dft", "known_error": "In our tests HSE06 closed several narrow gaps, of up to 0.3 eV, and an optical one of 0.75 eV. A zero can also be false where the real crystal has a lower symmetry."}, "notes": ["The calculation keeps the crystal's symmetry, so it could miss a gap that needs orbitals or charges to order, or atoms to pair."], "structure": {"cell": {"a": 17.278, "b": 3.649, "c": 6.361, "beta": 97.2}, "sites": [["Bi", "4e", 0, 0.1867, 0.25], ["Al", "4c", 0.25, 0.25, 0], ["Se", "8f", 0.1686, 0.2435, 0.3051]], "relaxed_in": "r²SCAN+rVV10", "starting_structure": "a calculated one from the Alexandria database"}, "values": {"band_gap_eV": 0.0, "band_gap_with_spin_orbit_eV": 0.0}, "ground_state": {"method": "r²SCAN+rVV10", "program": "dft", "energy_above_hull_meV_per_atom": 65, "band_gap_eV": 0.0, "band_gap_with_spin_orbit_eV": 0.0, "magnetic_order": "none"}, "notes_on_the_results": {"notes": ["When HSE06 is made self-consistent with spin–orbit coupling, there is still no gap."]}, "run_times": {"this_property": ["HSE06 single point with band energies (8 atoms, 100 k-points, bands at 6 k-points): 22 s on 16 vCPUs (AMD EPYC).", "r²SCAN+SOC single point with band energies (8 atoms, 144 k-points, with a search for the band edges over many further k-points): 20 s on 16 vCPUs (AMD EPYC).", "HSE06+SOC single point with band energies (8 atoms, 100 k-points, bands at 4 k-points): 2.2 min on 32 vCPUs (AMD EPYC).", "r²SCAN single point (8 atoms, 60 k-points): 9 s on 4 vCPUs (AMD EPYC).", "r²SCAN single point (8 atoms, 480 k-points): 10 s on 16 vCPUs (AMD EPYC).", "r²SCAN single point with band energies (8 atoms, 240 k-points, bands at 325 k-points): 11 s on 16 vCPUs (AMD EPYC).", "Together these used 87 vCPU-minutes."]}}